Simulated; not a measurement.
{"formula": "AsP3", "space_group": "Cm", "property": "infrared spectrum", "method": {"name": "r²SCAN+rVV10, from the harmonic vibrations at Γ and the Born charges, with the response to a field in r²SCAN", "program": "dft", "known_error": "In our tests of r²SCAN on 200 measured infrared and Raman lines of 41 crystals, half of the frequencies were within 1.6% and nine in ten within 7%, soft ones worst, but no intensity was compared with a measurement."}, "notes": ["By symmetry, the optical modes are 6A′ + 3A″, seen in both Raman and infrared spectra.", "Only a few kinds of bond are examined in naming a mode's motion, so it may also stretch others.", "The lines are at their harmonic, transverse frequencies. Stability away from Γ wasn't calculated. Intensities are areas, averaged over directions and for a mole of the formula as it's written. A relative one has the largest as 100. Brackets give the direction of the field that is absorbed. Only the main shares of the kinetic energy are given."], "caution": "Some of these results are doubtful; see the notes after them.", "values": {"infrared_active_lines": 9, "strongest_line_cm-1": null}, "structure": {"cell": {"a": 10.798, "b": 3.388, "c": 4.524, "beta": 91.86}, "sites": [["As", "2a", 0, 0, 0], ["P", "2a", 0.209, 0, 0.1915], ["P", "2a", 0.5108, 0, 0.6492], ["P", "2a", 0.708, 0, 0.5155]], "relaxed_in": "r²SCAN+rVV10", "starting_structure": "a calculated one from the Alexandria database"}, "ground_state": {"method": "r²SCAN+rVV10", "program": "dft", "energy_above_hull_meV_per_atom": 29, "magnetic_order": "none"}, "notes_on_the_results": {"notes": ["In r²SCAN+rVV10 the least direct gap is only 0.10 eV, under our limit of 0.3 eV, below which the response to a field may not be converged. So the spectrum's numbers are only as calculated, and none but the number of lines counts as a value.", "The Born charges, as means over directions and each element's atoms, are 0.48 for As and −0.16 for P. A line's dipole needn't follow from the mean Born charges, since their principal values run from −0.07 to 0.99 for As and from −0.54 to 0.28 for P.", "The remaining notes are on the crystal's structure and ground state.", "In r²SCAN+rVV10, a gap as narrow as this crystal's is often half the real one, or less."]}, "run_times": {"this_property": ["r²SCAN+rVV10 finite-difference Γ-point phonons with their ground state (4 atoms, 480 k-points): 63 s on 16 vCPUs (Intel Xeon).", "r²SCAN DFPT permittivity and Born charges with their ground state (4 atoms, 480 k-points, 2,205-point k-mesh for the density and further k-points of its own for the field's response): 51 s on 16 vCPUs (Intel Xeon).", "Together these used 30 vCPU-minutes."]}}